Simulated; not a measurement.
{"title": "Os dissolved in RhAl", "series": ["Guests in RhAl, on the Al site", "Guests in RhAl, on the Rh site", "Os in intermetallic compounds, on a host atom's site"], "method": "Plane-wave PAW DFT in our DFT code, in a neutral periodic cell of the ideal crystal, of fixed size, at 0 K, with no zero-point energy or spin–orbit coupling. The learned potential PET-OMat-S 1.0 proposed starting structures, and gives none of the values. r²SCAN relaxed them with quicker settings: a 2×2×2 k-mesh, a smearing of 0.2 eV, coarser grids, larger cores for a host's late metals, and plane waves that fade out around 390 eV. r²SCAN's energies are single points at those structures, on a 8×8×8 mesh (interpolated from a coarser one) with that cutoff at 570 eV and a search for lower electronic and magnetic states, and are extrapolated from a smearing of 0.1 eV to none. PBEsol, RPBE and optB86b-vdW gave single points on the coarse mesh, with spin only where r²SCAN has moments and with those structures stretched to each one's own lattice, and take r²SCAN's correction for the mesh.", "definitions": "A solution energy is that of putting one guest atom in the crystal, and is positive where that costs energy. The guest comes from hexagonal close-packed Os. A removed host atom goes to a reservoir at either of two limits. Each is where the host meets that pure element (face-centred cubic Rh; face-centred cubic Al) or, if that comes first, where the other element's vacancies cost nothing. Each method has its own limits, which are named as in r²SCAN. These are outer bounds, which ignore antisites, the host's other compounds and any that the guest would form. A relaxation volume is by how much the defect would swell a free crystal, from the cell's pressure. The strain energy is roughly what that swelling would take off the solution energy, and hasn't been taken off. A route's highest saddle includes the making of any vacancy, and so is its activation energy in equilibrium, along its easiest direction. Routes and sites that aren't listed aren't compared, and may be lower.", "known_errors": "These solution energies haven't been checked against measurements. In compounds, activation energies were on average 51% off the measured ones, and 9 of 10 were too high. That misses our mark for the values. In tests, a final mesh 1.6 times as dense moved 9 solution energies by 0.03 eV on average (0.9% of their size, and 0.06 eV at most). Cells of twice the size moved 15 solution energies by 0.05 eV on average (1.4% of their size, and 0.19 eV at most). VASP in our DFT code's place moved 9 solution energies by 0.01 eV on average (0.3% of their size, and 0.03 eV at most).", "doubts": ["Some of these results are doubtful; see the notes after them."], "host": {"name": "RhAl", "structure": "CsCl type", "space_group": "Pm-3m (221)", "r²SCAN lattice constants, Å": [2.979, 2.979, 2.979], "r²SCAN bulk modulus, GPa": 213, "supercell": "108 sites, at least 12.64 Å from their images", "formation energy, eV per atom": {"r²SCAN": -1.16, "PBEsol": -1.09, "RPBE": -1.06, "optB86b-vdW": -1.07}, "r²SCAN mean Bader charges, e": {"Rh": -2.14, "Al": 2.14}, "r²SCAN chemical potentials, in eV from the pure elements'": {"Rh-rich (where Al vacancies cost nothing)": {"Rh": -0.2, "Al": -2.13}, "Al-rich (where Rh vacancies cost nothing)": {"Rh": -1.99, "Al": -0.34}}}, "sites": {"on the Rh site": {"solution energy, eV": {"against pure Rh": {"r²SCAN": 0.98, "PBEsol": 1.07, "RPBE": 1.01, "optB86b-vdW": 0.99}, "Rh-rich (where Al vacancies cost nothing)": {"r²SCAN": 0.77, "PBEsol": 1.07, "RPBE": 0.77, "optB86b-vdW": 0.87}, "Al-rich (where Rh vacancies cost nothing)": {"r²SCAN": -1.01, "PBEsol": -0.87, "RPBE": -0.81, "optB86b-vdW": -0.86}}, "agreement": "r²SCAN, PBEsol, RPBE and optB86b-vdW put its value against pure Rh from 0.98 to 1.07 eV, a spread of 9% of r²SCAN's value.", "in r²SCAN": {"guest's nearest atoms' distances, Å": {"Al": [2.57, 2.57, 2.57, 2.57, 2.57, 2.57, 2.57, 2.57], "Rh": [3.0, 3.0, 3.0, 3.0, 3.0, 3.0]}, "guest's Bader charge, e": -3.04, "guest's Bader volume, Å³": 25.6, "guest's moment, μB": 0.0, "relaxation volume, Å³": 0.2, "those distances in the perfect crystal, Å": {"Al": [2.58, 2.58, 2.58, 2.58, 2.58, 2.58, 2.58, 2.58], "Rh": [2.98, 2.98, 2.98, 2.98, 2.98, 2.98]}, "guest's distance from the site, Å": 0.0, "largest move of a host atom, Å": 0.02, "strain energy of the fixed cell, eV": 0.0, "atoms around the guest (x y z from it, Å)": "Al -1.48 -1.48 -1.48; Al 1.48 1.48 1.48; Al -1.48 -1.48 1.48; Al 1.48 -1.48 -1.48; Al 1.48 1.48 -1.48; Al -1.48 1.48 1.48; Al -1.48 1.48 -1.48; Al 1.48 -1.48 1.48; Rh 0.00 -3.00 0.00; Rh -3.00 0.00 0.00; Rh 3.00 0.00 0.00; Rh 0.00 3.00 0.00; Rh 0.00 0.00 -3.00; Rh 0.00 0.00 3.00"}}, "on the Al site": {"solution energy, eV": {"against pure Al": {"r²SCAN": 4.59, "PBEsol": 4.61, "RPBE": 4.31, "optB86b-vdW": 4.48}, "Rh-rich (where Al vacancies cost nothing)": {"r²SCAN": 2.46, "PBEsol": 2.43, "RPBE": 2.42, "optB86b-vdW": 2.46}, "Al-rich (where Rh vacancies cost nothing)": {"r²SCAN": 4.25, "PBEsol": 4.37, "RPBE": 4.0, "optB86b-vdW": 4.19}}, "agreement": "r²SCAN, PBEsol, RPBE and optB86b-vdW put its value against pure Al from 4.31 to 4.61 eV, a spread of 7% of r²SCAN's value.", "in r²SCAN": {"guest's nearest atoms' distances, Å": {"Rh": [2.63, 2.63, 2.63, 2.63, 2.63, 2.63, 2.63, 2.63], "Al": [2.97, 2.97, 2.97, 2.97, 2.97, 2.97]}, "guest's Bader charge, e": -0.18, "guest's Bader volume, Å³": 16.0, "guest's moment, μB": 1.64, "relaxation volume, Å³": 5.4, "those distances in the perfect crystal, Å": {"Rh": [2.58, 2.58, 2.58, 2.58, 2.58, 2.58, 2.58, 2.58], "Al": [2.98, 2.98, 2.98, 2.98, 2.98, 2.98]}, "guest's distance from the site, Å": 0.0, "largest move of a host atom, Å": 0.05, "strain energy of the fixed cell, eV": 0.01, "atoms around the guest (x y z from it, Å)": "Rh -1.52 1.52 1.51; Rh -1.52 1.52 -1.51; Rh -1.52 -1.52 -1.51; Rh 1.52 1.52 -1.51; Rh 1.52 -1.52 -1.51; Rh -1.52 -1.52 1.51; Rh 1.52 -1.52 1.51; Rh 1.52 1.52 1.51; Al 0.00 0.00 -2.97; Al 0.00 0.00 2.97; Al 2.97 0.00 0.00; Al 0.00 2.97 0.00; Al -2.97 0.00 0.00; Al 0.00 -2.97 0.00"}}}, "compared": {"Rh-rich (where Al vacancies cost nothing)": {"lowest of these sites": {"r²SCAN": "Rh site", "PBEsol": "Rh site", "RPBE": "Rh site", "optB86b-vdW": "Rh site"}, "each route's highest saddle over the guest on its lowest site, eV": {"by Rh vacancies": {"r²SCAN": 6.65, "PBEsol": 6.59, "RPBE": 5.88, "optB86b-vdW": 6.19}, "by Al vacancies": {"r²SCAN": 3.61, "PBEsol": 3.29, "RPBE": 3.37, "optB86b-vdW": 3.34}}, "lowest of these routes": {"r²SCAN": "by Al vacancies", "PBEsol": "by Al vacancies", "RPBE": "by Al vacancies", "optB86b-vdW": "by Al vacancies"}}, "Al-rich (where Rh vacancies cost nothing)": {"lowest of these sites": {"r²SCAN": "Rh site", "PBEsol": "Rh site", "RPBE": "Rh site", "optB86b-vdW": "Rh site"}, "each route's highest saddle over the guest on its lowest site, eV": {"by Rh vacancies": {"r²SCAN": 4.86, "PBEsol": 4.66, "RPBE": 4.29, "optB86b-vdW": 4.46}, "by Al vacancies": {"r²SCAN": 8.96, "PBEsol": 9.1, "RPBE": 8.13, "optB86b-vdW": 8.53}}, "lowest of these routes": {"r²SCAN": "by Rh vacancies", "PBEsol": "by Rh vacancies", "RPBE": "by Rh vacancies", "optB86b-vdW": "by Rh vacancies"}}}, "notes_on_the_results": {"doubts": ["The route by Al vacancies has doubts, which its own record lists."]}, "run_times": ["r²SCAN relaxation of the perfect supercell, in our DFT code (108 atoms): 87 s on 16 vCPUs (AMD EPYC).", "r²SCAN single points at the full cutoff, on the fine mesh with a search for lower electronic states, and on the coarse mesh, in our DFT code, 3 runs (108 atoms): 35 to 51 s each on one H100.", "single points in PBEsol, RPBE, optB86b-vdW, in our DFT code, 3 runs (108 atoms): 10 to 37 s each on one H100.", "relaxations of a reference crystal or molecule in each functional, in our DFT code, 8 runs (1 to 2 atoms): 6 to 71 s each on 8 vCPUs (AMD EPYC, AMD EPYC 9755, Intel Xeon).", "a search for single sites' forms with the learned potential PET-OMat-S 1.0, which only proposes structures, 2 runs (108 atoms): 36 to 38 s each on 4 vCPUs (AMD EPYC).", "r²SCAN relaxations of one site, in our DFT code, 2 runs (108 atoms): 122 to 167 s each on 8 vCPUs (AMD EPYC 9755)."]}